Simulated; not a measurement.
{"formula": "Fe7Ni", "space_group": "Im-3m", "property": "magnetic ground state among collinear orders", "method": {"name": "r²SCAN", "program": "dft", "known_error": "On metals of V to Ni other than oxides and halides in our tests, it told rightly whether a magnet has a net moment or is an antiferromagnet in 82 of 96, made strong magnets' net moments 14% too large on average, and gave moments to 13 of 22 that have no magnetic order. Its competing phases and elements may have used one too. Put on one zero, their energies agreed within 0.13 meV per atom in nine of ten, but about one magnetic run in fifty ended in another state."}, "notes": ["The moments are spins alone, and a site's is that within a sphere whose radius is about 0.4 of its atom's shortest bond.", "A label such as Fe1 counts that element's sites, in the structure's order.", "Moments that are too large can reverse the polarisation's sign, as they do in iron.", "r²SCAN puts the magnetic metals Cr, Fe and Co too low in energy beside many of their compounds, so one that has been made can seem unstable, most of all where that element is among its competing phases.", "In our tests r²SCAN made most magnetic metals' net moments too large, a few by over half. A weak moment can be several times too large, and even a large one may not be real."], "caution": "Some of these results are doubtful; see the notes after them.", "structure": {"cell": {"a": 5.706}, "sites": [["Fe", "6b", 0, 0.5, 0.5], ["Fe", "8c", 0.25, 0.25, 0.25], ["Ni", "2a", 0, 0, 0]], "relaxed_in": "r²SCAN", "starting_structure": "a calculated one from the Open Quantum Materials Database"}, "values": {"magnetic_order": "ferromagnetic", "kind_of_order_is_decided_in_this_method": true, "net_moment_μB_per_formula_unit": 19.65, "magnetisation_T": 2.46, "site_moments_μB": {"Fe1": 2.69, "Fe2": 2.88, "Ni": 1.08}, "spin_polarisation_at_fermi_level_percent": -15, "list_of_orders": [{"order": "parallel spins", "energy_meV_per_magnetic_atom": 0}, {"order": "spins opposed in 1/4 of the Fe1–Fe2 pairs at 2.47 Å, 1/4 of the Fe2–Ni pairs at 2.47 Å and 1/3 of the Fe1–Fe1 pairs at 2.85 Å (0.6 μB on Ni)", "energy_meV_per_magnetic_atom": 181}, {"order": "spins opposed in half of the Fe1–Fe2 pairs at 2.47 Å and all of the Fe1–Fe1 pairs at 2.85 Å (0.1 μB on Ni)", "energy_meV_per_magnetic_atom": 292}, {"order": "spins opposed in all of the Fe1–Fe2 pairs at 2.47 Å, none of the Fe2–Ni pairs at 2.47 Å and none of the Fe1–Fe1 pairs at 2.85 Å", "energy_meV_per_magnetic_atom": 586}]}, "ground_state": {"method": "r²SCAN", "program": "dft", "energy_above_hull_meV_per_atom": 2}, "notes_on_the_results": {"notes": ["By their coarse meshes of k-points, the list's energies can be several meV off.", "The polarisation is averaged over about 0.1 eV, and is negative since it favours the minority spin.", "This is the lowest state found from 13 collinear starts. The list's distances and energies, per Fe or Ni atom, are from rougher runs with fewer k-points, on the structure relaxed from parallel spins. With the two compared states relaxed and with the full k-points, the best other state lies 170 meV per Fe or Ni atom higher. The list leaves out further states, from +315 up."]}}